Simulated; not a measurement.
{"material": "amorphous Hf₅₀La₃₉Zr₁₁ oxynitride with 13% N", "nominal_atomic_percent": {"Hf": 18.55, "La": 14.47, "N": 8.18, "O": 54.72, "Zr": 4.08}, "how_its_cells_were_made": "The learned potential PET-MAD-S 1.6 cooled 6 melts of about 97 atoms (starting temperature 4300 to 4500 K) at 96 to 99 K/ps, with its pressure corrected to DFT's, to 45% of their starting temperature, and then to 300 K in a few ps. VASP, in r²SCAN+rVV10 without spin, then relaxed each glass's atoms and volume at 0 K. Springs kept the hot anions from pairing. So fast a quench leaves more disorder than a real glass has, and the composition may really crystallise or unmix.", "cell": "Number 2 of 6. One cell's values scatter about the glass's.", "atoms_in_the_cell": {"Hf": 18, "La": 14, "N": 8, "O": 53, "Zr": 4}, "structure": {"method": "A learned potential's quench, last relaxed in r²SCAN+rVV10 by our DFT code.", "cubic_cell_side_angstrom": 11.202, "positions_angstrom": {"Hf": [[5.86, 8.36, 0.33], [3.06, 9.87, 6.47], [9.91, 4.82, 7.16], [5.3, 7.2, 5.49], [3.56, 5.99, 8.9], [0.56, 10.06, 1.39], [8.35, 1.41, 8.38], [7.94, 5.75, 3.6], [1.17, 7.35, 7.57], [1.93, 1.37, 4.43], [11.12, 7.86, 10.34], [10.79, 1.64, 10.69], [11.05, 4.24, 2.31], [7.93, 6.16, 10.21], [5.92, 0.26, 1.86], [5.41, 5.2, 0.85], [8.62, 10.61, 11.0], [5.23, 2.43, 10.08]], "La": [[2.86, 10.29, 9.9], [1.62, 4.68, 5.31], [2.52, 6.82, 1.47], [5.04, 3.6, 3.77], [7.95, 2.9, 1.12], [10.75, 10.72, 7.01], [2.51, 2.08, 1.17], [6.36, 4.28, 7.26], [1.9, 2.24, 8.25], [8.1, 9.27, 3.66], [8.71, 8.05, 7.5], [6.02, 0.3, 5.71], [0.01, 7.89, 4.32], [8.76, 2.58, 5.06]], "N": [[1.62, 0.1, 2.68], [1.51, 6.47, 9.67], [0.34, 2.52, 3.07], [9.94, 6.21, 10.59], [3.37, 11.15, 4.92], [9.99, 0.46, 1.07], [10.86, 6.55, 6.54], [7.11, 7.97, 9.6]], "O": [[8.72, 1.53, 10.39], [6.37, 1.18, 0.07], [10.02, 9.22, 0.13], [1.49, 8.74, 0.12], [10.69, 3.81, 5.65], [6.59, 7.25, 4.01], [4.99, 9.55, 10.17], [4.23, 4.09, 8.94], [6.29, 2.59, 5.58], [1.27, 8.88, 6.21], [4.14, 5.52, 2.31], [3.01, 2.74, 3.39], [3.25, 8.35, 8.23], [1.79, 8.66, 2.77], [8.59, 0.55, 3.76], [0.12, 4.17, 8.4], [1.13, 0.26, 11.07], [3.61, 1.38, 9.87], [8.33, 0.58, 6.57], [1.23, 2.85, 10.41], [3.83, 8.42, 5.05], [6.92, 6.7, 0.8], [5.17, 6.62, 7.75], [4.44, 6.58, 10.78], [0.08, 0.7, 5.14], [2.28, 2.63, 6.04], [9.12, 4.15, 2.95], [6.55, 8.52, 6.54], [6.43, 1.91, 2.74], [1.32, 4.8, 0.95], [8.25, 5.75, 8.19], [8.05, 5.05, 5.45], [0.78, 5.74, 3.39], [10.67, 1.32, 8.65], [9.22, 7.17, 3.26], [4.62, 3.33, 0.62], [6.68, 4.64, 2.36], [7.16, 9.85, 1.08], [9.45, 9.1, 5.6], [8.65, 10.53, 8.98], [6.85, 4.36, 10.56], [4.42, 8.61, 1.69], [2.51, 5.88, 7.15], [5.82, 10.37, 3.59], [4.94, 5.25, 5.44], [1.95, 11.06, 7.77], [4.01, 0.16, 1.6], [6.41, 2.03, 8.48], [8.63, 3.17, 7.44], [10.98, 8.63, 8.55], [10.22, 3.47, 0.43], [4.81, 10.37, 7.42], [10.43, 9.73, 2.95]], "Zr": [[10.47, 0.66, 3.13], [5.48, 8.61, 8.38], [0.34, 4.8, 10.33], [3.39, 9.96, 3.13]]}}, "density": {"method": "The volume that VASP's r²SCAN+rVV10 gave after the learned potential's quench.", "known_error": "It was 4% from the measured density (root mean square) in 45 oxide glasses and dense films.", "g_per_cm3": 7.66}, "thermal_conductivity": {"method": "Calculated by the harmonic theory of Allen and Feldman, in r²SCAN+rVV10 without spin, by our plane-wave PAW DFT code. That relaxed the cell's atoms again at its volume, to 0.003 eV/Å, and found its force constants by perturbation theory, at 500 eV and Γ. They were interpolated to 4×4×4 wavevectors, with the long-ranged forces of the Born charges. A mode's diffusivity sums its couplings to the others by the heat flux, and we gave that sum's delta function a Gaussian's standard deviation of 1 meV, which is four spacings of the lower half of the modes. The modes have Bose–Einstein statistics, and the structure is frozen at every temperature. Anharmonicity, the long free paths of sound waves, any electrons' heat and a film's interfaces are left out.", "known_error": "It usually reads low, and it failed its check on films. For about 55 bulk oxide glasses at room temperature, it gave a median 0.8 of the measured value, and 0.65 to 1.1 for eight in ten. About a quarter of those were measured as diffusivities, which we multiplied by our own heat capacities. For 19 oxide and nitride films the median was 0.8 too, but that range was 0.5 to 1.6, and it predicted the changes between one laboratory's films no better than assuming none. In–Zn and In–Ga–Zn oxides read 0.45 to 0.75, and no oxide of Hf or Zr could be checked. Other temperatures are nearly unchecked, and the cold values can be much lower still, as Si₃N₄'s was at 100 K.", "at_300_k_w_per_m_k": 0.726, "along_x_y_and_z_at_300_k_w_per_m_k": [0.702, 0.767, 0.709], "by_temperature_w_per_m_k": {"100 K": 0.398, "150 K": 0.527, "200 K": 0.619, "250 K": 0.682, "300 K": 0.726, "400 K": 0.78, "500 K": 0.809, "600 K": 0.826}}, "dielectric_response": {"method": "Perturbation theory in r²SCAN+rVV10 by our DFT code, on a shifted 2×2×2 mesh, with the ions' part from the harmonic modes at Γ. One soft mode can dominate that part in a cell.", "known_error": "These weren't themselves checked against measurements. In 356 oxide cells both constants were a median 2% above those of a method in VASP, whose static constant erred by about 25% against measured oxides. That one was 1.6 to 1.8 times too high for five of nine films with much La or Zr, and only 0.4 to 0.6 of the four highest measured constants, those of Nb₂O₅, SrTa₂O₆, LaLuO₃ and a bismuth borate.", "electronic_dielectric_constant": 4.65, "static_dielectric_constant": 23.1, "mean_born_charges_e": {"Hf": 4.63, "La": 4.26, "N": -3.12, "O": -2.59, "Zr": 4.82}}, "run_times": ["r²SCAN+rVV10 relaxation, perturbation theory with a field and Allen–Feldman sums in our DFT code (97 atoms): 755 s on 16 vCPUs (AMD EPYC)."]}